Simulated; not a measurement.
{"formula": "In2TeS2", "space_group": "I4_1md", "property": "Seebeck coefficient against doping and temperature", "of": {"carriers": "electrons"}, "method": {"name": "Boltzmann equation at a constant relaxation time, on HSE06's bands with spin–orbit coupling, as our own script fitted them to its levels and r²SCAN's", "program": "The DFT code and BoltzTraP2 26.3.1"}, "notes": ["BoltzTraP2 interpolated the bands from 65 k-points that symmetry leaves distinct, and misses further points near the edges by about 2 meV.", "Each mass is that of one parabolic band with as many electrons and the same conductivity or Seebeck coefficient.", "The values without an axis are for grains of all orientations side by side.", "While one sign of carrier conducts, the coefficient depends on how the relaxation time changes with energy, and not on its length. The second set of values has scattering in proportion to the density of states, which in doped crystals missed measurements by more, nearly always falling short, and sometimes had the wrong sign.", "Doping only moves the Fermi level in the static crystal's bands, which is crude at 10²¹ per cm³. Phonon drag and polarons are left out, and whether the crystal can be so doped or so heated isn't calculated.", "The remaining notes are on the crystal's structure and ground state.", "The gap in r²SCAN+rVV10 is typically 20 to 30% too narrow, by our tests."], "caution": "Some of these results are doubtful; see the notes after them.", "values": {"net_doping_per_cm3": [1e+18, 1e+19, 1e+20, 1e+21], "seebeck_coefficient_microvolt_per_K": {"300 K": [-318, -138, -37, null], "600 K": [-407, -216, -74, null], "900 K": [-463, -270, -111, null]}, "seebeck_coefficient_with_scattering_by_density_of_states_microvolt_per_K": {"300 K": [-272, -99, -15, null], "600 K": [-354, -166, -33, null], "900 K": [-404, -211, -53, null]}, "seebeck_coefficient_by_axis_microvolt_per_K": {"a": {"300 K": [-320, -140, -37, null], "600 K": [-408, -217, -74, null], "900 K": [-464, -270, -110, null]}, "c": {"300 K": [-313, -136, -37, null], "600 K": [-404, -214, -74, null], "900 K": [-462, -269, -112, null]}}, "conductivity_over_relaxation_time_1e18_per_ohm_m_s": {"300 K": [0.1, 1.0, 8.5, null], "600 K": [0.099, 0.97, 8.3, null], "900 K": [0.093, 0.91, 7.9, null]}, "conductivity_over_relaxation_time_by_axis_1e18_per_ohm_m_s": {"a": {"300 K": [0.097, 0.98, 8.3, null], "600 K": [0.095, 0.94, 8.1, null], "900 K": [0.089, 0.88, 7.6, null]}, "c": {"300 K": [0.11, 1.1, 9.0, null], "600 K": [0.11, 1.0, 8.8, null], "900 K": [0.099, 0.98, 8.4, null]}}, "fermi_level_above_the_conduction_band_bottom_eV": {"300 K": [-0.03, 0.05, 0.28, null], "600 K": [-0.12, 0.02, 0.27, null], "900 K": [-0.23, -0.04, 0.24, null]}, "conductivity_mass_in_electron_masses": {"300 K": [0.27, 0.28, 0.33, null], "600 K": [0.29, 0.29, 0.34, null], "900 K": [0.3, 0.31, 0.36, null]}, "seebeck_mass_in_electron_masses": {"300 K": [0.25, 0.25, 0.27, null], "600 K": [0.26, 0.26, 0.27, null], "900 K": [0.26, 0.27, 0.29, null]}, "highest_power_factor_over_relaxation_time_1e10_W_per_m_K2_s": {"300 K": 2.0, "600 K": 5.3, "900 K": 12}, "doping_at_that_power_factor_per_cm3": {"300 K": 1e+19, "600 K": 3e+19, "900 K": 4e+20}, "seebeck_coefficient_at_that_power_factor_microvolt_per_K": {"300 K": -133, "600 K": -139, "900 K": -74}, "with_a_coefficient_of_at_least_100_microvolt_per_K": {"highest_power_factor_over_relaxation_time_1e10_W_per_m_K2_s": {"900 K": 9.7}, "doping_at_that_power_factor_per_cm3": {"900 K": 8e+19}, "seebeck_coefficient_at_that_power_factor_microvolt_per_K": {"900 K": -123}}, "gap_of_these_bands_eV": 2.38}, "structure": {"cell": {"a": 7.53, "c": 10.926}, "sites": [["In", "8b", 0, 0.2286, 0], ["Te", "4a", 0, 0, 0.5843], ["S", "8b", 0, 0.2555, 0.2255]], "relaxed_in": "r²SCAN+rVV10", "starting_structure": "a calculated one, made by putting other elements into a structure from the Materials Project or the Crystallography Open Database and relaxing it with the learned potential PET-OMat"}, "ground_state": {"method": "r²SCAN+rVV10", "program": "dft", "energy_above_hull_meV_per_atom": 35, "magnetic_order": "none"}, "notes_on_the_results": {"notes": ["The bands are r²SCAN's, corrected by a fit to HSE06's own levels at 35 k-points. Near the edges the fit misses a point that is left out of it by about 1 meV, on average.", "The bands have a gap of 2.38 eV, against a gap of 1.95 eV in r²SCAN with spin–orbit coupling.", "Within 0.3 eV of their bottom, the conduction bands have minima at Γ (one valley).", "A null Seebeck coefficient at one doping is where the Fermi level would lie over 0.5 eV beyond the gap, which wasn't calculated.", "The highest power factor is sought among the dopings of 10¹⁷ to 10²¹ per cm³ that give the coefficient the carriers' own sign, and leave the Fermi level within 0.5 eV of the gap. At 900 K it is still rising at one of those limits. At 900 K its coefficient is under 100 μV/K in size, so the carriers' own conduction of heat would leave a poor thermoelectric."], "on_the_method": {"known_error": "In our only tests with gaps over 1 eV in r²SCAN, on three oxides and TiCoSb, whose gaps reach 2.2 eV, it fell short of all 14 measured coefficients, typically by a third."}}, "run_times": {"this_property": ["r²SCAN single point, 2 runs (10 atoms): 8 s (3×3×3 k-mesh) and 13 s (5×5×5 k-mesh) on 4 vCPUs (AMD EPYC).", "r²SCAN single point with band energies, 3 runs (10 atoms, 3×3×3 k-mesh): from 12 s (bands at 16 k-points) to 22 s (bands at 42 k-points) on 4 vCPUs (AMD EPYC), summing to 47 s.", "r²SCAN+SOC single point with band energies, 3 runs (10 atoms, 3×3×3 k-mesh): from 15 s (bands at 19 k-points) to 43 s (bands at 49 k-points) on 16 vCPUs (AMD EPYC), summing to 75 s.", "r²SCAN+SOC single point with band energies, 2 runs (10 atoms, 3×3×3 k-mesh): 27 s (bands at 5 k-points) and 30 s (bands at 7 k-points) on 4 vCPUs (AMD EPYC).", "Gaussian-process model of a hybrid's correction to the bands, 3 runs: 1 to 2 s each on 4 vCPUs (Intel Xeon), summing to 4 s.", "HSE06+SOC single point with band energies, 2 runs (10 atoms, 16 k-points, light settings): 5.2 min (bands at 12 k-points) and 6.3 min (bands at 18 k-points) on 16 vCPUs (AMD EPYC).", "BoltzTraP2, band interpolation and Boltzmann transport (10 atoms, 14 bands, 65 irreducible k-points): 10 s on 4 vCPUs (Intel Xeon).", "BoltzTraP2, band interpolation and search for valleys (10 atoms, 14 bands, 65 irreducible k-points): 8 s on 4 vCPUs (Intel Xeon).", "Together these used 3.6 vCPU-hours."]}}